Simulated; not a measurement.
{"formula": "AgGaI3Br", "space_group": "P1", "property": "relaxed structure and formation energy", "method": {"name": "r²SCAN+rVV10", "program": "our DFT code"}, "notes": ["A learned potential took the relaxation's first steps, and DFT finished it. No distortion of lower symmetry was looked for, except any that an order of spins or orbitals brings, so the crystal may be unstable against one.", "The values with spin–orbit coupling rest on a further run, with no atom moved. All the others leave it out. In our tests on six compounds, our DFT code and VASP differed by 0.01 eV per atom on average in the coupling's effect on the formation energy.", "The hull is built from a list of measured and predicted phases of these elements, in the same method. Most of those were relaxed by a learned potential and then loosely by DFT, which in a few left the potential's cell as it was.", "In our tests the cohesive energies of 22 transition metals missed by 0.4 eV per atom on average, and a compound carries its elements' errors in proportion.", "A label such as I1 counts that element's sites, in the structure's order.", "Our list of phases has no other structure of this formula, so none was compared.", "r²SCAN+rVV10 puts Cu's and Ag's filled d levels too high, so such a compound's gap is typically 1 to 2 eV too narrow, and can close.", "With spin–orbit coupling a gap in r²SCAN+rVV10 is usually too narrow, so it needn't be nearer the real one than the gap without."], "values": {"formation_energy_eV_per_atom": -0.549, "energy_above_hull_meV_per_atom": 2, "cohesive_energy_eV_per_atom": 2.56, "band_gap_eV": 2.77, "gap_is_direct": true, "least_direct_gap_eV": 2.77, "density_g_per_cm3": 4.81, "volume_Å3_per_atom": 36.68, "magnetic_order": "none", "formation_energy_with_spin_orbit_eV_per_atom": -0.538, "band_gap_with_spin_orbit_eV": 2.55, "least_direct_gap_with_spin_orbit_eV": 2.55, "dimensions_of_bonding": 3, "is_polar": true, "nearest_neighbours_Å": {"Ga–Br": 2.36, "Ga–I": 2.56, "Ag–Br": 2.74}, "neighbours": {"Ag": "1 Br at 2.74 Å and 3 I (2 at 2.80 and 1 at 2.81 Å) [AgBrI₃ tetrahedron, angles 103 to 119°]", "Ga": "1 Br at 2.36 Å and 3 I at 2.56 Å [GaBrI₃ tetrahedron]", "I1": "1 Ga at 2.56 Å and 1 Ag at 2.80 Å (Ga–I–Ag 104°)", "I2": "1 Ga at 2.56 Å and 1 Ag at 2.81 Å (Ga–I–Ag 105°)", "I3": "1 Ga at 2.56 Å and 1 Ag at 2.80 Å (Ga–I–Ag 104°)", "Br": "1 Ga at 2.36 Å and 1 Ag at 2.74 Å (Ga–Br–Ag 109°)"}, "lowest_mixture_of_other_formulas": [{"formula": "AgGaI4", "space_group": "I-4", "share_of_atoms": 0.667, "formation_energy_eV_per_atom": -0.478, "structure_is_by_analogy": true}, {"formula": "GaBr3", "space_group": "P2_1/c", "share_of_atoms": 0.222, "formation_energy_eV_per_atom": -0.912, "structure_is_from": "the Materials Project"}, {"formula": "AgI", "space_group": "P6_3mc", "share_of_atoms": 0.111, "formation_energy_eV_per_atom": -0.269, "structure_is_from": "the Materials Project"}], "energy_above_that_mixture_meV_per_atom": 2}, "structure": {"cell": {"a": 6.193, "b": 6.215, "c": 7.184, "alpha": 64.14, "beta": 64.51, "gamma": 88.51}, "sites": [["Ag", "1a", 0, 0, 0], ["Ga", "1a", 0.7571, 0.2561, 0.5003], ["I", "1a", 0.1452, 0.1595, 0.2463], ["I", "1a", 0.4216, 0.8725, 0.7406], ["I", "1a", 0.6103, 0.6028, 0.2541], ["Br", "1a", 0.8457, 0.3733, 0.7358]], "relaxed_in": "r²SCAN+rVV10", "before_relaxation": {"source": "a calculated one from the Open Quantum Materials Database", "space_group": "P1", "cell": {"a": 6.43, "b": 6.482, "c": 7.386, "alpha": 64.14, "beta": 65.43, "gamma": 89.88}, "sites": [["Ag", "1a", 0, 0, 0], ["Ga", "1a", 0.7534, 0.2547, 0.5026], ["I", "1a", 0.1207, 0.1539, 0.2576], ["I", "1a", 0.4106, 0.8878, 0.7434], ["I", "1a", 0.6212, 0.6023, 0.2603], ["Br", "1a", 0.8525, 0.3617, 0.7339]]}}, "notes_on_the_results": {"notes": ["Through its 3 I and 1 Br, Ag shares corners with 4 Ga. Through its 3 I and 1 Br, Ga shares corners with 4 Ag.", "The formation energy is relative to fcc Ag, α-Ga, solid I₂ and solid Br₂.", "No moments survive from a start with parallel spins.", "The band gap is direct, at the zone-boundary point k = (0.5, 0.5, 0.5). The conduction bands are as low at Γ, to within 0.01 eV. Here k is in the reciprocal axes of the conventional cell."], "on_the_method": {"known_error": "On compounds with a large volume per atom in our tests, it missed measured formation enthalpies by 0.06 eV per atom and volumes by 1.7% on average. Its competing phases and elements may have used any of our builds. Put on one zero, their energies agreed within 0.13 meV per atom in nine of ten, but about one magnetic run in fifty ended in another state."}}, "run_times": {"relaxation_and_ground_state": ["The learned potential PET-MAD, first guess at the structure, which DFT may not use (6 atoms): 12 s on 4 vCPUs (AMD EPYC).", "Our DFT code, r²SCAN+rVV10 single point, 2 runs (6 atoms): 12 s (36 k-points) and 25 s (48 k-points, spin-polarised) on 4 vCPUs (AMD EPYC).", "Our DFT code, r²SCAN+rVV10 relaxation, 2 runs (6 atoms): 10 s (48 k-points, 8 steps) and 13 s (180 k-points, 2 steps) on 16 vCPUs (AMD EPYC).", "Our DFT code, r²SCAN+rVV10 single point with band energies (6 atoms, 48 k-points, bands at 196 k-points): 15 s on 16 vCPUs (AMD EPYC).", "Our DFT code, r²SCAN+rVV10 single point with band energies (6 atoms, 48 k-points, bands at 31 k-points): 17 s on 4 vCPUs (AMD EPYC).", "Our DFT code, r²SCAN+rVV10+SOC single point with band energies, 2 runs (6 atoms, 36 k-points): 12 s (bands at 12 k-points) and 12 s (with a search for the band edges over many further k-points) on 16 vCPUs (AMD EPYC).", "Together these used 21 vCPU-minutes."]}}